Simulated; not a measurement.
{"formula": "MnSe", "space_group": "P6_3mc", "property": "orbital make-up of the electronic states", "method": {"name": "r²SCAN, with Löwdin's projections of the states", "program": "our DFT code", "known_error": "In our tests on 61 crystals, our DFT code and VASP agreed within 0.05 eV on a centre and 1 point on a share nine times in ten, but another choice of orbitals often changes a share by 10 to 60% of itself, and typically moves a centre by 0.1 eV, or by 0.3 for an early metal's d and 0.7 for a metal's p."}, "notes": ["Our DFT code projects the states on free atoms' orbitals, made orthogonal by Löwdin's method, and our own script averages over energy, so counts and shares are approximate.", "A shell's centre is the mean energy of the middle 80% of its filled states, over all its element's atoms, and its marks are the means around their 10% and 90% points. Its count includes its share of the bonds, so a formally empty shell has one too.", "Energies are from the valence-band top, and states are counted down to −12 eV, or −17 for Se 4p. A shell may have gaps between its marks, so its centre is a mean and needn't be a level. Weight in a distant band can pull a mark far out, and the centre too.", "The shares of the highest filled and the lowest empty state are means over any states that are degenerate with them. Those within 0.3 eV can differ, since a flatter band nearby can outweigh that state.", "The rest of the states lies in shells that aren't named, such as most elements' outer s, or in no orbital, as between the atoms. Most metals' empty p shells aren't projected on, so their neighbours' counts and shares take in part of that weight.", "These states are calculated without spin–orbit coupling, which would split Se 4p.", "The remaining notes are on the crystal's structure and ground state.", "r²SCAN can choose the wrong magnetic order, or give one to a crystal that really has none."], "caution": "The crystal's structure or ground state is in some doubt; see the notes after the results.", "structure": {"cell": {"a": 4.132, "c": 6.769}, "sites": [["Mn", "2b", "1/3", "2/3", 0], ["Se", "2b", "1/3", "2/3", 0.3745]], "relaxed_in": "r²SCAN", "starting_structure": "a measured one from the Crystallography Open Database"}, "values": {"filled_shells": {"Mn 3d": {"electrons_per_atom": 5.3, "centre_eV": -2.49, "lower_mark_eV": -3.7, "upper_mark_eV": -0.7}, "Se 4p": {"electrons_per_atom": 5.1, "centre_eV": -2.51, "lower_mark_eV": -4.1, "upper_mark_eV": -0.5}}, "shares_within_0.3_eV_of_the_valence_band_top_percent": {"Se 4p": 58, "Mn 3d": 39, "the rest": 3}, "shares_within_0.3_eV_of_the_conduction_band_bottom_percent": {"Mn 3d": 83, "Se 4p": 2, "the rest": 15}, "shares_of_the_highest_filled_state_percent": {"Se 4p": 58, "Mn 3d": 40, "the rest": 2}, "shares_of_the_lowest_empty_state_percent": {"Mn 3d": 72, "Se 4p": 2, "the rest": 26}}, "ground_state": {"method": "r²SCAN", "program": "our DFT code", "energy_above_hull_meV_per_atom": 0, "magnetic_order": "antiferromagnetic"}, "notes_on_the_results": {"notes": ["The remaining notes are on the crystal's structure and ground state.", "In its magnetic order, a distortion strains the crystal by up to 0.5%, which is averaged out in the structure that is given.", "Without a U, the gap in r²SCAN of a compound with moments on an open d shell can be several times too narrow."]}, "run_times": {"this_property": ["Our DFT code, r²SCAN single point with density of states (8 atoms, 96 k-points, 896-point k-mesh for the density of states, spin-polarised): 19 s on 16 vCPUs (AMD EPYC)."]}}